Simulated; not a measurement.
{"formula": "GdRuC2", "space_group": "Cmcm", "property": "plasma frequency and Fermi velocity", "method": {"name": "r²SCAN", "program": "The DFT code and BoltzTraP2 26.3.1", "known_error": "In our tests on 28 metals, its plasma frequencies missed the measured ones by 13% in the median and were mostly too high, most of all in the magnets Fe and FeSn, at 1.7 and 2.6 times the measured."}, "notes": ["BoltzTraP2 interpolated the bands from 320 irreducible k-points. The sums over the Fermi surface are at 300 K, without spin–orbit coupling. The plasma frequency is Drude's, unscreened. All electrons are taken to have one mean free path λ, which isn't calculated. Correlations that make electrons heavier are left out.", "These are the figures of the magnetic order that is given, and can change much with that order.", "The remaining notes are on the crystal's structure and ground state.", "r²SCAN can choose the wrong magnetic order in a metal."], "caution": "The crystal's structure or ground state is in some doubt; see the notes after the results.", "values": {"plasma_frequency_eV": 3.98, "rms_fermi_velocity_1e5_m_per_s": 4.12, "resistivity_times_mean_free_path_1e-16_ohm_m2": 15.1, "lowest_plasma_frequency_eV": 1.67, "highest_plasma_frequency_eV": 5.13, "resistivity_times_mean_free_path_along_best_axis_1e-16_ohm_m2": 9.31, "resistivity_times_mean_free_path_along_worst_axis_1e-16_ohm_m2": 55.4, "spin_polarisation_of_current_percent": 7}, "structure": {"cell": {"a": 4.363, "b": 9.297, "c": 5.2}, "sites": [["Gd", "4c", 0, 0.3175, 0.25], ["Ru", "4a", 0, 0, 0], ["C", "8g", 0.1569, 0.5853, 0.25]], "relaxed_in": "r²SCAN", "starting_structure": "a calculated one from the Materials Project"}, "ground_state": {"method": "r²SCAN", "program": "dft", "energy_above_hull_meV_per_atom": 32, "magnetic_order": "ferrimagnetic", "kind_of_order_is_decided_in_this_method": false}, "notes_on_the_results": {"notes": ["The plasma frequency is 5.13 eV along a, 4.28 along c and 1.67 along b, with a root mean square of 3.98.", "The resistivity times λ is 9.31 × 10⁻¹⁶ Ω m² along a, 13.6 along c and 55.4 along b, with a harmonic mean of 15.1.", "The mean plasma frequency is 2.91 eV for the majority spin and 2.71 eV for the minority spin, which add in squares. In these sums the two spins have 0.23 and 0.24 states per eV and atom, with root-mean-square velocities of 4.30 and 3.94 × 10⁵ m/s. With one relaxation time, the current's spin polarisation is 7%, in favour of the majority spin.", "The remaining notes are on the crystal's structure and ground state.", "Learned potentials relaxed some other structures of this formula and put them higher, and DFT didn't calculate them, so one may still be lower.", "The magnetic order is undecided, since the lowest states are too close to rank with confidence."]}, "run_times": {"this_property": ["r²SCAN single point with band energies, 3 runs (8 atoms, 864 k-points, spin-polarised): from 21 s (bands at 136 k-points) to 24 s (bands at 320 k-points) on 16 vCPUs (AMD EPYC), summing to 67 s.", "BoltzTraP2, band interpolation and Boltzmann transport, 2 runs (8 atoms, 7 bands): 6 s (136 irreducible k-points) and 7 s (320 irreducible k-points) on 4 vCPUs (AMD EPYC).", "Together these used 19 vCPU-minutes."]}}